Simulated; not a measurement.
{"formula": "CuFeO2", "space_group": "R-3m", "property": "relaxed structure and ground state", "method": {"name": "PBE0", "program": "dft", "in_general": "The crystal is relaxed with density functional theory in a plane-wave PAW code, using PBE0, a hybrid functional with a quarter of exact exchange, with spin. DFT starts from a learned potential's guess (PET-MAD or PET-OMat) where that lies near the starting structure, and from the starting structure too where the guess goes far. A few collinear magnetic orders are tried wherever a moment survives, and the relaxation keeps the starting symmetry unless such an order lowers it. All this is at 0 K, for perfectly ordered crystals, without zero-point energy, spin–orbit coupling, a Hubbard U or long-range dispersion forces. Here r²SCAN relaxes each crystal first and searches its magnetic orders. PBE0 then relaxes it again on a coarser k-mesh, and its energy is corrected to the usual mesh by the change that r²SCAN shows between the two. In HSE06, where we tested it, that leaves an error of about 2 meV per atom in an insulator, and up to 20 in a metal. Where both functionals give a crystal no moments and a gap of over 0.15 eV, and r²SCAN shows that the coarser mesh displaces its structure, that is corrected in the same way."}, "structure": {"cell": {"a": 3.038, "c": 17.17}, "sites": [["Cu", "3a", 0, 0, 0], ["Fe", "3b", 0, 0, 0.5], ["O", "6c", 0, 0, 0.1071]], "relaxed_in": "PBE0", "starting_structure": "a measured one from the Crystallography Open Database", "before_relaxation": {"space_group": "R-3m", "cell": {"a": 3.035, "c": 17.166}, "sites": [["Cu", "3a", 0, 0, 0], ["Fe", "3b", 0, 0, 0.5], ["O", "6c", 0, 0, 0.104]]}}, "values": {"volume_Å3_per_atom": 11.43, "density_g_per_cm3": 5.5, "formation_energy_eV_per_atom": -1.289, "band_gap_eV": 2.58, "least_direct_gap_eV": 2.58, "magnetic_order": "antiferromagnetic", "net_spin_moment_μB_per_formula_unit": 0.0, "largest_atomic_spin_moment_μB": 4.06}, "measured": ["Measured at an unlisted temperature: a = 3.035 Å and c = 17.166 Å (Solid State Sciences 5, 1239, 2003; COD 1533117). The relaxed volume is 0.2% larger. In the measured cell, the relaxed fractional coordinates put every atom within 0.06 Å of its measured place."], "notes_on_the_results": {"notes": ["Relaxed CuFeO₂: space group R-3m, 4 atoms in the primitive cell, 11.43 Å³ per atom, 5.50 g/cm³", "Neighbours: Cu has 2 O at 1.84 Å (180° apart). Fe has 6 O at 2.03 Å [FeO₆ octahedron, angles 83 to 97°]. O has 1 Cu at 1.84 Å and 3 Fe at 2.03 Å. The shortest Cu–Cu distance is 3.04 Å, Fe–Fe 3.04 Å and Cu–Fe 3.36 Å.", "Formation energy: −1.289 eV per atom, from fcc Cu (space group Fm-3m), ferromagnetic bcc Fe (space group Im-3m) and O₂ molecules.", "Magnetism: antiferromagnetic, with no net moment. Spins are parallel out to 5.26 Å, and opposed in all of the Fe–Fe pairs at 5.99 Å and in none at 6.08 Å. The spins form alternating (001) layers, 5.7 Å apart. The moments within atomic spheres, whose radii are about 0.4 of each atom's shortest bond and so grow with it, are Fe ±4.06, O ±0.27 μB. The orders were searched in r²SCAN and in r²SCAN with a U, and the latter's best with opposed spins was then relaxed in PBE0, as were parallel spins. In PBE0 it lies 2.7 meV per Fe below them. In r²SCAN itself, the best order with opposed spins lies 34 meV per Fe below parallel spins.", "r²SCAN had relaxed the crystal to 11.32 Å³ per atom.", "Band gap (PBE0): 2.58 eV, direct. That is in the zone of the magnetic cell, which is twice as large as the crystal's primitive cell and folds its bands. On this structure r²SCAN's gap is 0.61 eV, and its least direct gap is 0.63 eV."]}, "run_times": {"this_calculation": ["r²SCAN single point, 16 runs: from 1 s (4 atoms, 256 k-points, light settings) to 84 s (16 atoms, 64 k-points, spin-polarised) on 4 vCPUs, summing to 5.1 min.", "r²SCAN single point, 4 runs (spin-polarised): from 8 s (8 atoms, 432 k-points) to 52 s (16 atoms, 216 k-points) on 16 vCPUs, summing to 89 s.", "r²SCAN relaxation (4 atoms, 400 k-points, spin-polarised, 5 steps): 21 s on 4 vCPUs (AMD EPYC).", "r²SCAN relaxation, 2 runs (spin-polarised, 7 steps): 19 s (8 atoms, 200 k-points) and 61 s (16 atoms, 120 k-points) on 16 vCPUs (AMD EPYC).", "r²SCAN+U single point, 14 runs: from 6 s (4 atoms, 196 k-points, light settings) to 80 s (16 atoms, 64 k-points, spin-polarised, light settings) on 4 vCPUs (Intel Xeon), summing to 7.1 min.", "PBE0 single point, 4 runs (spin-polarised): from 35 s (4 atoms, 256 k-points) to 3.7 min (16 atoms, 64 k-points) on 16 vCPUs, summing to 8.4 min.", "PBEsol+U single point, 2 runs (spin-polarised): 2 s (4 atoms, 50 k-points) and 7 s (16 atoms, 16 k-points) on 4 vCPUs (AMD EPYC).", "PBE0 single point, 3 runs (8 atoms, spin-polarised): from 40 s (100 k-points) to 95 s (128 k-points) on 16 vCPUs (Intel Xeon), summing to 3.0 min.", "PBEsol+U single point (8 atoms, 25 k-points, spin-polarised): 2 s on 4 vCPUs (Intel Xeon).", "PBE0 relaxation (8 atoms, 128 k-points, spin-polarised, 5 steps): 5.2 min on 16 vCPUs (Intel Xeon).", "r²SCAN single point, 2 runs (8 atoms, spin-polarised): 8 s (128 k-points) and 9 s (432 k-points) on 4 vCPUs (Intel Xeon).", "PBE0 relaxation, 2 runs (spin-polarised, 5 steps): 2.1 min (4 atoms, 256 k-points) and 11 min (16 atoms, 64 k-points) on 16 vCPUs.", "r²SCAN single point with band energies, 2 runs (8 atoms, 432 k-points, spin-polarised): 15 s (bands at 32 k-points) and 58 s (bands at 162 k-points) on 4 vCPUs (Intel Xeon).", "PBE0 single point with band energies (8 atoms, 100 k-points, bands at 3 k-points, spin-polarised): 63 s on 16 vCPUs (Intel Xeon).", "Together these used 10 vCPU-hours."]}}